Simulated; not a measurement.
{"formula": "BaLa3In4", "space_group": "Pmma", "property": "magnetic ground state among collinear orders", "method": {"name": "r²SCAN", "program": "dft", "known_error": "On metals with no moment on V to Ni or in an f shell in our tests, it told rightly whether a magnet has a net moment or is an antiferromagnet in 4 of 7, gave moments to 7 of 18 that have no magnetic order, and made weak magnets' moments several times too large. Its competing phases and elements may have used any of our builds. Put on one zero, their energies agreed within 0.13 meV per atom in nine of ten, but about one magnetic run in fifty ended in another state."}, "notes": ["The moments are spins alone, and a site's is that within a sphere whose radius is about 0.4 of its atom's shortest bond.", "A label such as La2 counts that element's sites, in the structure's order."], "caution": "Some of these results are doubtful; see the notes after them.", "values": {"magnetic_order": "antiferromagnetic", "kind_of_order_is_decided_in_this_method": false, "net_moment_μB_per_formula_unit": 0.0, "site_moments_μB": {"La2": [0.15, -0.15], "La3": [0.12, -0.12]}, "list_of_orders": [{"order": "the ground state's order (spins opposed in all of the La2–La2 pairs at 5.83 Å)", "energy_meV_per_magnetic_atom": -5.1}, {"order": "parallel spins", "energy_meV_per_magnetic_atom": 0}, {"order": "no moments", "energy_meV_per_magnetic_atom": 2.9}]}, "structure": {"cell": {"a": 11.512, "b": 7.548, "c": 5.946}, "sites": [["Ba", "2a", 0, 0, 0], ["La", "2b", 0, 0.5, 0], ["La", "2e", 0.25, 0, 0.4201], ["La", "2f", 0.25, 0.5, 0.4025], ["In", "4h", 0, 0.2717, 0.5], ["In", "4k", 0.25, 0.2738, 0.8882]], "relaxed_in": "r²SCAN", "starting_structure": "a calculated one from the Alexandria database"}, "ground_state": {"method": "r²SCAN", "program": "dft", "energy_above_hull_meV_per_atom": 59}, "notes_on_the_results": {"notes": ["By their coarse meshes of k-points, the list's energies can be several meV off.", "The magnetic order is undecided, since the lowest states are too close to rank with confidence. One of them has a net moment of 0.5 μB per formula unit, and the values are for another. Spins are parallel out to 3.78 Å, and opposed in all of the La2–La2 pairs at 5.83 Å and in all of the La3–La3 pairs at 5.87 Å. The spins form (001) layers 1.1 to 4.9 Å apart, two up and two down. Only some starts reach its moments, and DFT often gives such a metal moments that the real one lacks, so this one's may not be real.", "This is the lowest state found from ten collinear starts. The list's distances and energies, per magnetic atom, are from rougher runs with fewer k-points, on the structure relaxed from parallel spins. With the full k-points, and relaxed only where that promised a gain, this state lies 3.4 meV per magnetic atom below parallel spins. Relaxing this order promised next to no gain, so its structure is the one to which the parallel start relaxed. The atoms that count as magnetic here are 2/3 of the La."]}}